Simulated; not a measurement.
{"formula": "Au8GaGe2", "space_group": "P2/m", "property": "Bader charges", "method": {"name": "r²SCAN, with Bader's analysis of the density", "program": "our DFT code", "known_error": "In our tests on over 100 crystals, our DFT code's and VASP's mean charges of an element differed by 0.01 e in the median, and by about 0.3 e at most, in perchlorates, where our DFT code's match a calculation with all the electrons."}, "notes": ["A Bader charge is not an oxidation state: in a salt it's usually smaller, and in an alloy it also counts how the atoms share the space.", "Our own script averages the atoms' charges, and gives any maximum of the density on a bond between two like atoms of a non-metal or metalloid to those atoms.", "Electrons between the atoms, as in an electride, count as an atom's unless the density has a maximum there.", "The values leave out spin–orbit coupling."], "values": {"mean_charges_e": {"Au": -0.25, "Ga": 0.79, "Ge": 0.59}, "mean_basin_volumes_Å3": {"Au": 19.9, "Ga": 12.0, "Ge": 15.8}}, "structure": {"cell": {"a": 6.121, "b": 4.163, "c": 8.261, "beta": 105.61}, "sites": [["Au", "2m", 0.0887, 0, 0.6746], ["Au", "2m", 0.4336, 0, 0.1697], ["Au", "2n", 0.2183, 0.5, 0.3074], ["Au", "2n", 0.2382, 0.5, 0.9381], ["Ga", "1a", 0, 0, 0], ["Ge", "2n", 0.3337, 0.5, 0.626]], "relaxed_in": "r²SCAN", "starting_structure": "a calculated one from the Alexandria database"}, "ground_state": {"method": "r²SCAN", "program": "our DFT code", "energy_above_hull_meV_per_atom": 68, "magnetic_order": "none"}, "run_times": {"this_property": ["Our DFT code, r²SCAN single point with Bader charges (11 atoms, 420 k-points): 19 s on 16 vCPUs (AMD EPYC)."]}}